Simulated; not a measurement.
{"property": "formation energy and charge levels of a defect in a 2D semiconductor or insulator", "host": "monolayer GaTe (GaSe type)", "formula": "GaTe", "defect": "F on a site of Te", "symbol": "F_Te", "series": ["Atoms on a site of Te, in monolayer GaTe, with what is put in changing", "Monolayers with F on the site of an anion, with the host changing"], "method": "Plane-wave PAW DFT in our DFT code, on a free-standing monolayer that repeats only in its plane, with no symmetry and no vibrations. r²SCAN+rVV10 made 71 rough relaxations in a cell of 36 sites at one k-point, from different sites, remade bonds, random moves and net spins, and from the lowest neutral shapes among 120 relaxations in the learned potential PET-MAD and in another. r²SCAN+rVV10 relaxed the lowest few at each charge in the main cell of 144 sites at Γ, and HSE06, which has no dispersion here, relaxed the lowest few of those, and each charge's shape at the next. r²SCAN+rVV10 also tried HSE06's lowest. rev-vdW-DF2 relaxed only r²SCAN+rVV10's lowest, or failing that HSE06's. Each of these three functionals has its own lattice, which is held. Forces were brought under 0.025 eV/Å. The charges from −2 to +2 were tried. The screened hybrid is a single point on HSE06's structure. It is r²SCAN with a share of exact exchange that follows the sheet's calculated screening, from 11% at short range to 100% at long range. Spin–orbit coupling is only in the values that name it, which are single points with any moment along the normal. Each listed charge's lowest state in the main cell was tested by our DFT code's search for lower electronic states. A charged cell is corrected to a lone defect by our own form of the dielectric-slab correction (after Komsa and others, Phys. Rev. X 4, 031044), with r²SCAN+rVV10's static polarisabilities and the far atoms' potentials.", "lab_check_and_known_error": "This kind missed its lab check for levels, sites and ionisation energies, and passed it for the type of doping. The levels were measured by tunnelling in Mo and W dichalcogenides on substrates, while these sheets are free, and are themselves uncertain by 0.1 to 0.35 eV. With spin–orbit shifts added, HSE06's one-electron levels missed 21 measured depths by 0.30 eV on average (14% of the gap, against a mark of 10%), mostly by being shallower, and ordered 87% of clearly different pairs rightly. Its charge transition levels missed 12 by 0.29 eV (15%), the screened hybrid's by 0.27 (14%), and both ordered only 55% rightly. HSE06 had the measured type of doping in 24 of 26 cases, and the site, shape or spin in 10 of 14, some of them measured on thicker crystals, and two hosts' ionisation energies missed by 3% on average. Before doubtful measurements were set aside those were 25 of 29, 10 of 15 and, for three hosts, 6%. No formation energy was checked against a measurement. In r²SCAN+rVV10, and mostly in Mo and W dichalcogenides, a cell about twice as large moved formation energies and levels by 0.02 eV on average (under 1% of the mean energy or gap), though a shallow carrier's can move by 0.2. In that functional VASP repeated 49 formation energies to 0.02 eV on average (0.7% of their mean size), and 99 levels to under 0.01 eV (0.3% of the gap). In 59 cases from across this kind, a search with three times the starts found an HSE06 state that was over 0.1 eV lower (4% of a typical gap) at 10 of 195 charges, by up to 0.85 eV, though at none in a Mo or W dichalcogenide.", "definitions": "A defect counts as named while its guests stay near their sites and no other atom leaves its own by most of a bond. Other defects of the same atoms, such as swaps, weren't searched in full. Charge transition levels are thermodynamic, between the lowest shapes and spins found at each charge, and include the weakly screened energy of charging a sheet in vacuum. Of the band gaps, only the screened hybrid's and G₀W₀'s have that energy too, so a level just beyond another method's edge (a negative depth) can be inside a free sheet's gap. The screened hybrid's depths can be a few tenths of an eV too large, as its gap is mostly wider than G₀W₀'s and lacks spin–orbit coupling. A substrate or a dielectric would narrow the gap, and make donors and acceptors shallower. A carrier spreads over the cell if its mean weight on the outer half of the atoms is over 60% of that on all. A charge that is only such a carrier isn't counted, and a method that doesn't hold a charge has no value for its levels. A defect that is positive at mid-gap acts as a donor, and one that is negative as an acceptor, while a neutral one may still be a deep trap. There two charges are given where a level lies within 0.1 eV, and a neutral defect's spread carrier counts as given up. The screening length is 2π times the in-plane polarisability. One-electron levels are Kohn–Sham eigenvalues above that method's valence band, aligned by the far atoms with no charge correction. They're among the ten bands on either side of the last filled one, less those that spread over the cell. Without spin or spin–orbit coupling each holds two electrons. HSE06's solid reservoirs have r²SCAN+rVV10's cells, which are scaled to its own minimum unless they hold layers, chains or molecules. In a limit that is rich in one of the host's elements, the monolayer sets the other's, and no further compound is considered. A method in which the monolayer is unstable against its elements has no such limits. Heights count from the bent sheet, and nearest atoms are in Å from the defect's middle, with z along the normal. Moments are Hirshfeld's. A small v is a vacancy.", "notes": ["F_Te(-1) ended with another shape in rev-vdW-DF2 than it started with.", "At the charge +2, r²SCAN+rVV10 didn't hold a further hole at the defect.", "At the charge -2, r²SCAN+rVV10 didn't hold a further electron at the defect."], "host_values": {"lattice_constants_Å": {"HSE06": [4.091], "r²SCAN+rVV10": [4.064], "rev-vdW-DF2": [4.107]}, "bonds_in_HSE06_Å": {"Ga–Ga": [2.45], "Ga–Te": [2.67]}, "band_gap_eV": {"HSE06": 2.17, "screened hybrid": 2.83, "r²SCAN+rVV10": 1.85, "rev-vdW-DF2": 1.45, "r²SCAN+rVV10 with spin–orbit coupling": 1.71, "G₀W₀ from r²SCAN, on HSE06's structure": 2.87}, "valence_band_from_the_vacuum_eV": {"HSE06": -5.73, "screened hybrid": -6.09, "r²SCAN+rVV10": -5.54, "rev-vdW-DF2": -5.5, "r²SCAN+rVV10 with spin–orbit coupling": -5.41}, "static_screening_length_in_r²SCAN+rVV10_Å": 44.5, "carriers_trapped_by_the_perfect_sheet": {"about": "In the same cells and methods, the sheet with no defect was searched for a pair of holes or of electrons that traps itself, from joined atoms and broken bonds, and in HSE06 for a single carrier, from a few distortions. A positive depth means that they are lower trapped than in the band, and a negative one that the state is metastable. No barrier to trapping was calculated, and none of this was checked against a measurement.", "states": [{"carriers": "a hole", "structure_in_HSE06": "No bond is made or broken. The largest moment is 0.07 μB, on Te.", "transition": "(+1/0)", "above_the_valence_band_eV": {"HSE06": -0.29, "screened hybrid": 0.07}}]}, "formation_energy_eV_per_formula_unit": {"HSE06": -0.93, "r²SCAN+rVV10": -0.72, "rev-vdW-DF2": -0.58}}, "formation_energy_when_neutral_eV": {"from F₂ gas and solid Te (P3_121)": {"HSE06": -1.09, "r²SCAN+rVV10": -1.38, "rev-vdW-DF2": -1.52}, "on the two limits": "They are lower bounds, since a guest's own compounds with the host's elements may form first, which can raise them by several eV.", "Ga-rich, with F from F₂ gas": {"HSE06": -2.03, "r²SCAN+rVV10": -2.1, "rev-vdW-DF2": -2.09}, "Te-rich, with F from F₂ gas": {"HSE06": -1.09, "r²SCAN+rVV10": -1.38, "rev-vdW-DF2": -1.52}}, "charge_with_the_Fermi_level_at_mid_gap": {"HSE06": "+1 or 0", "screened hybrid": "+1 or 0", "r²SCAN+rVV10": "0", "rev-vdW-DF2": "+1 or 0"}, "charges_stable_within_the_gap": {"HSE06": [1, 0, -1], "screened hybrid": [1, 0, -1]}, "charge_transition_levels": [{"transition": "(+1/0)", "from_the_vacuum_eV": {"HSE06": -4.62, "screened hybrid": -4.74, "r²SCAN+rVV10": -4.72, "rev-vdW-DF2": -4.8, "r²SCAN+rVV10 with spin–orbit coupling": -4.71}, "above_the_valence_band_eV": {"HSE06": 1.11, "screened hybrid": 1.35, "r²SCAN+rVV10": 0.82, "rev-vdW-DF2": 0.7, "r²SCAN+rVV10 with spin–orbit coupling": 0.7}, "below_the_conduction_band_eV": {"HSE06": 1.06, "screened hybrid": 1.48, "r²SCAN+rVV10": 1.03, "rev-vdW-DF2": 0.75, "r²SCAN+rVV10 with spin–orbit coupling": 1.01}}, {"transition": "(0/-1)", "from_the_vacuum_eV": {"HSE06": -4.37, "screened hybrid": -4.41, "r²SCAN+rVV10": -4.39, "rev-vdW-DF2": -4.49, "r²SCAN+rVV10 with spin–orbit coupling": -4.39}, "above_the_valence_band_eV": {"HSE06": 1.36, "screened hybrid": 1.68, "r²SCAN+rVV10": 1.15, "rev-vdW-DF2": 1.01, "r²SCAN+rVV10 with spin–orbit coupling": 1.02}, "below_the_conduction_band_eV": {"HSE06": 0.82, "screened hybrid": 1.15, "r²SCAN+rVV10": 0.7, "rev-vdW-DF2": 0.44, "r²SCAN+rVV10 with spin–orbit coupling": 0.69}}], "agreement_of_the_methods": "HSE06, r²SCAN+rVV10 and rev-vdW-DF2 agree on the sign of the formation energy from the elements, and span 0.43 eV, or 28% of the largest. HSE06, screened hybrid, r²SCAN+rVV10 and rev-vdW-DF2 agree on its charge at mid-gap, though a level lies close to there. From the vacuum, the 4 functionals' (+1/0) levels span 0.18 eV, or 8% of HSE06's gap. From the vacuum, the 4 functionals' (0/-1) levels span 0.12 eV, or 6% of HSE06's gap.", "states": [{"charge": 1, "method": "HSE06", "net_spin_μB": 0, "structure": "One F lies 0.83 Å inwards and 0.70 Å sideways from a site of Te, with 2 Ga at 2.04 Å. From it, that site's other neighbours are 1 Ga at 3.54 Å.", "Bader_charges_e": ["F -0.81"], "one_electron_levels_in_the_gap_eV": {"HSE06": ["1.76: empty, 62% on Ga, 31% on Te, 6% on F"], "r²SCAN+rVV10 with spin–orbit coupling": ["1.24 (×2): empty"]}, "charge_correction_eV": 0.65, "nearest_atoms": ["F 0.00 0.00 1.55", "Ga -0.42 -1.92 1.07", "Ga 1.46 1.33 1.07", "Ga -3.02 1.75 0.95", "Ga -0.57 -1.98 -1.38", "Ga 1.43 1.48 -1.38", "Te 1.48 -3.15 2.44", "Te 3.47 0.30 2.44", "Te 1.34 3.69 2.40", "Te -2.53 -3.00 2.40", "Te -2.67 3.88 2.42", "Te -4.69 0.38 2.42", "Ga 3.56 -2.05 1.16"]}, {"charge": 0, "method": "HSE06", "net_spin_μB": 1, "structure": "One F lies 0.75 Å inwards and 0.87 Å sideways from a site of Te, with 2 Ga at 2.00 Å. From it, that site's other neighbours are 1 Ga at 3.18 Å.", "largest_moments_μB": ["Ga 0.41", "Ga 0.10", "Te 0.06", "Te 0.06", "Te 0.05", "Te 0.05"], "Bader_charges_e": ["F -0.83"], "one_electron_levels_in_the_gap_eV": {"HSE06": ["0.91: up, filled, 61% on Ga, 33% on Te, 6% on F", "1.85: down, empty, 57% on Ga, 38% on Te, 5% on F"], "r²SCAN+rVV10 with spin–orbit coupling": ["0.71: filled", "1.39: empty"]}, "nearest_atoms": ["F 0.00 0.00 1.66", "Ga -0.58 -1.83 1.09", "Ga 1.30 1.42 1.09", "Ga -2.72 1.58 1.17", "Te 1.33 -3.08 2.44", "Te 3.34 0.39 2.44", "Ga -0.73 -1.85 -1.36", "Ga 1.24 1.56 -1.36", "Te 1.19 3.78 2.42", "Te -2.68 -2.92 2.42", "Ga 3.40 -1.96 1.18", "Te -4.84 0.48 2.45", "Te -2.84 3.95 2.45"], "next_states_found": [{"higher_by_eV": {"HSE06": 0.12}, "net_spin_μB": 1, "structure": "One Ga lies 0.38 Å inwards and 1.05 Å sideways from a site of Ga, with 1 Ga at 2.44 Å and 2 Te at 2.67 Å. One F lies 0.81 Å inwards and 0.75 Å sideways from a site of Te, with 2 Ga at 2.01 Å. Those two sites are 2.68 Å apart."}]}, {"charge": -1, "method": "HSE06", "net_spin_μB": 0, "structure": "One Ga lies 0.07 Å inwards and 1.27 Å sideways from a site of Ga, with 1 F at 2.05 Å, 2 Ga at 2.49 and 2.55 Å and 1 Te at 2.81 Å. From it, that site's other neighbours are 1 Te at 3.64 Å. One F lies 0.55 Å inwards and 0.96 Å sideways from a site of Te, with 2 Ga at 1.92 and 2.05 Å. From it, that site's other neighbours are 1 Ga at 3.29 Å. Those two sites are 2.68 Å apart. The sheet bends by 0.1 Å across the cell.", "Bader_charges_e": ["Ga +0.64", "F -0.82"], "one_electron_levels_in_the_gap_eV": {"HSE06": ["0.02: filled, 64% on Te, 36% on Ga", "0.11: filled, 63% on Te, 36% on Ga", "0.46: filled, 51% on Te, 47% on Ga"], "r²SCAN+rVV10 with spin–orbit coupling": ["0.08 (×2): filled", "0.39 (×2): filled"]}, "charge_correction_eV": 0.66, "nearest_atoms": ["Ga -0.36 0.62 1.14", "F -0.54 -1.27 1.90", "Ga -0.96 -2.98 1.12", "Ga 0.73 0.57 -1.10", "Te 0.70 2.86 2.46", "Ga -2.90 0.86 1.06", "Te 2.81 -0.54 2.49", "Te 0.96 -4.16 2.50", "Ga -1.13 -2.84 -1.34", "Ga -1.19 4.25 1.24", "Te -3.09 -4.00 2.42", "Te -4.96 -0.44 2.34", "Ga -3.26 0.73 -1.38", "Ga 2.82 4.05 1.29", "Ga 2.98 -2.84 1.32", "Ga 4.88 0.56 1.37", "Te -3.28 3.12 2.42", "Te -1.22 -0.54 -2.65"], "next_states_found": [{"higher_by_eV": {"HSE06": 0.36}, "net_spin_μB": 0, "structure": "One F lies 0.63 Å inwards and 1.12 Å sideways from a site of Te, with 2 Ga at 2.00 Å. From it, that site's other neighbours are 1 Ga at 2.99 Å."}]}], "lowest_neutral_shapes_of_the_search": [{"method": "r²SCAN+rVV10, roughly, in the small cell", "above_the_lowest_eV": 0.0, "net_spin_μB": 1, "structure": "One F lies 0.67 Å inwards and 0.83 Å sideways from a site of Te, with 2 Ga at 1.99 and 2.03 Å. From it, that site's other neighbours are 1 Ga at 3.12 Å."}, {"method": "r²SCAN+rVV10, roughly, in the small cell", "above_the_lowest_eV": 0.23, "net_spin_μB": 1, "structure": "One Ga lies 0.34 Å inwards and 1.03 Å sideways from a site of Ga, with 1 Ga at 2.42 Å and 2 Te at 2.67 Å. One F lies 0.76 Å inwards and 0.63 Å sideways from a site of Te, with 2 Ga at 2.01 Å. Those two sites are 2.66 Å apart."}], "run_times": ["r²SCAN+rVV10 single point in our DFT code (36 atoms): 15 s on 4 vCPUs (AMD EPYC).", "r²SCAN+rVV10 rough relaxations of the search, up to eight in turn, in our DFT code, 16 runs (36 atoms): 111 to 2,367 s each on 4 vCPUs (AMD EPYC, Intel Xeon).", "relaxations with a learned potential, and not DFT (36 atoms): 6 s on one shared H100.", "relaxations with the learned potential PET-MAD, and not DFT (36 atoms): 80 s on 16 vCPUs (AMD EPYC).", "r²SCAN+rVV10 single point in our DFT code, 4 runs (144 atoms): 92 to 205 s each on 16 vCPUs (AMD EPYC, AMD EPYC 9755, Intel Xeon).", "r²SCAN+rVV10 relaxation in our DFT code, in which at least one calculation stopped for want of memory, 7 runs (144 atoms): 234 to 555 s each on 16 vCPUs (Intel Xeon).", "r²SCAN+rVV10 relaxation in our DFT code, 7 runs (144 atoms): 28 to 42 s each on one H100.", "r²SCAN+rVV10 relaxation in our DFT code, 3 runs (144 atoms): 318 to 1,066 s each on 16 vCPUs (Intel Xeon).", "HSE06 single point in our DFT code (144 atoms): 22 s on one H200.", "HSE06 relaxation in our DFT code, 9 runs (144 atoms): 20 to 52 s each on one H100.", "HSE06 search for a lower electronic state in our DFT code, 3 runs (144 atoms): 74 to 89 s each on one H100.", "r²SCAN+rVV10 search for a lower electronic state in our DFT code, in which at least one calculation stopped for want of memory, 2 runs (144 atoms): 430 to 433 s each on 16 vCPUs (AMD EPYC 9755).", "r²SCAN+rVV10 search for a lower electronic state in our DFT code, 2 runs (144 atoms): 19 to 21 s each on one H100.", "screened hybrid single point in our DFT code (144 atoms): 80 s on one H200.", "screened hybrid single point with a search for a lower electronic state in our DFT code, 3 runs (144 atoms): 94 to 219 s each on one H100.", "rev-vdW-DF2 single point in our DFT code (144 atoms): 76 s on 16 vCPUs (AMD EPYC).", "rev-vdW-DF2 relaxation with a search for a lower electronic state in our DFT code, 3 runs (144 atoms): 148 to 1,539 s each on 16 vCPUs (AMD EPYC, AMD EPYC 9755, Intel Xeon).", "r²SCAN+rVV10 spin–orbit single point in our DFT code (144 atoms): 25 s on one H200.", "r²SCAN+rVV10 spin–orbit single point with a search for a lower electronic state in our DFT code, 3 runs (144 atoms): 21 to 73 s each on one H100.", "r²SCAN+rVV10 search for a lower electronic state in our DFT code (144 atoms): 1,263 s on 16 vCPUs (Intel Xeon).", "r²SCAN+rVV10 single point in our DFT code, in which at least one calculation stopped for want of memory (144 atoms): 344 s on 16 vCPUs (Intel Xeon).", "r²SCAN+rVV10 single point in our DFT code (144 atoms): 15 s on one H100."]}